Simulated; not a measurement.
{"formula": "LiMgCrF6", "space_group": "P-31c", "property": "refractive index and optical absorption", "method": {"name": "r²SCAN+U by independent particles, moved to HSE06's gap, without excitons, local fields, phonons or spin–orbit coupling", "program": "dft", "known_error": "We have no test on magnets, and in our tests on 54 other crystals with direct gaps over 1.2 eV, it missed the refractive index measured below the gap by 3% on average."}, "notes": ["In a magnet one shift for all transitions is crude, and those within an ion's own shell, which colour many such crystals, are missing.", "The onsets share the error of HSE06's gap. In our tests on 44 magnetic insulators of 3d metals, HSE06 missed the measured gap, mostly an edge of absorption, by 0.7 eV on average, and was usually too wide.", "Coordinates of k are in the reciprocal axes of the conventional cell.", "The remaining notes are on the crystal's structure and ground state.", "In our tests on five chlorides and bromides, the gap in r²SCAN with a U was up to 1.5 eV too narrow. We have tested no fluoride, whose gap may be several eV too narrow.", "r²SCAN+U can choose the wrong magnetic order, or give one to a crystal that really has none."], "caution": "The crystal's structure or ground state is in some doubt; see the notes after the results.", "structure": {"cell": {"a": 4.92, "c": 8.858}, "sites": [["Li", "2c", "1/3", "2/3", 0.25], ["Mg", "2b", 0, 0, 0], ["Cr", "2d", "2/3", "1/3", 0.25], ["F", "12i", 0.0121, 0.3414, 0.63]], "relaxed_in": "r²SCAN+U (U = 1 eV on Cr)", "starting_structure": "a guess, made by putting other elements into another crystal's structure, and relaxing or resizing it with learned potentials"}, "values": {"refractive_index_at_long_wavelengths": 1.48, "electronic_permittivity": 2.2, "refractive_index_at_589_nm": 1.49, "refractive_index_at_589_nm_by_polarisation": {"across c": 1.5, "along c": 1.48}, "birefringence_at_long_wavelengths": 0.017, "birefringence_at_589_nm": 0.018, "abbe_number": 79, "onset_of_direct_absorption_at_1_per_μm_eV": 6.08, "onset_above_band_gap_eV": 0.11, "onset_of_direct_absorption_at_10_per_μm_eV": 8.28, "direct_absorption_at_589_nm_per_μm": 0, "efficiency_of_an_ideal_solar_cell_0.5_μm_thick_by_direct_absorption_percent": 0.0}, "ground_state": {"method": "r²SCAN+U", "program": "dft", "energy_above_hull_meV_per_atom": 11, "magnetic_order": "ferromagnetic", "kind_of_order_is_decided_in_this_method": false}, "notes_on_the_results": {"notes": ["Every transition is moved up by 1.77 eV, which makes the least direct gap 5.97 eV, as in HSE06. That is also its band gap.", "The transition across r²SCAN+U's least direct gap, at a point near k = (0.47, −0.24, 0.29), is forbidden or nearly so: its Kane energy 2|p|²/m is under 0.01 eV. No transition at that point up to 3.0 eV higher has a mean Kane energy of 1 eV.", "The polarisations' onsets lie close together: their spread, from where one reaches 1 per μm to where all do, is 0.04 eV.", "Up to 13 eV, the mean ε₂, smoothed by 0.1 eV, has peaks of 3.3 at 10.0 eV and 1.6 at 11.3 eV.", "The remaining notes are on the crystal's structure and ground state.", "The crystal lies 11 meV per atom above another structure of this formula, one from our own calculations in space group P4_2nm.", "The magnetic order is undecided, since the lowest states are too close to rank with confidence."]}, "run_times": {"this_property": ["HSE06 single point with band energies (18 atoms, 48 k-points, bands at 6 k-points, spin-polarised): 51 s on 16 vCPUs (Intel Xeon).", "r²SCAN+U single point with independent-particle optics (18 atoms, 320 k-points, 127 bands, k·p interpolation between the k-points, spin-polarised): 45 s on 16 vCPUs (Intel Xeon).", "r²SCAN+U single point with independent-particle optics (18 atoms, 320 k-points, 1 k-point for the optics, 39 empty bands, spin-polarised): 27 s on 16 vCPUs (Intel Xeon).", "Together these used 33 vCPU-minutes."]}}